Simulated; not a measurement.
{"formula": "LuNpPO", "space_group": "Pmc2_1", "property": "orbital make-up of the electronic states", "method": {"name": "r²SCAN, with Löwdin's projections of the states", "program": "our DFT code", "known_error": "In our tests on 61 crystals, our DFT code and VASP agreed within 0.05 eV on a centre and 1 point on a share nine times in ten, but another choice of orbitals often changes a share by 10 to 60% of itself, and typically moves a centre by 0.1 eV, or by 0.3 for an early metal's d and 0.7 for a metal's p."}, "notes": ["Our DFT code projects the states on free atoms' orbitals, made orthogonal by Löwdin's method, and our own script averages over energy, so counts and shares are approximate.", "A shell's centre is the mean energy of the middle 80% of its filled states, over all its element's atoms, and its marks are the means around their 10% and 90% points. Its count includes its share of the bonds, so a formally empty shell has one too.", "What a shell has below the lowest energy that is counted, as in the 2s bands of N, O and F, is left out, so its count can be short.", "Energies are from the Fermi level, and states are counted down to −12 eV. A shell may have gaps between its marks, so its centre is a mean and needn't be a level. Weight in a distant band can pull a mark far out, and the centre too.", "In reality the 5f states of Np are much changed by spin–orbit coupling and by correlation, which are left out, so their figures are only a rough guide.", "Densities of states are of both spins, and are converged to about 5%, except beside narrow peaks and in dips. Those at the Fermi level are averaged over about 0.1 eV, so beside a steep edge they take in its tail.", "The rest of the states lies in shells that aren't named, such as most elements' outer s, or in no orbital, as between the atoms. Most metals' empty p shells aren't projected on, so their neighbours' counts and shares take in part of that weight.", "The d shells of Lu and Np are wide enough to take in part of the neighbours' states, so their weight in the filled states and at the Fermi level can be too high.", "r²SCAN puts Lu's filled 4f levels too high, so their centre is too shallow.", "These states are calculated without spin–orbit coupling, which would split Lu 4f.", "The remaining notes are on the crystal's structure and ground state.", "A partly filled 5f shell has several states in r²SCAN, and a calculation can end in one that is up to 0.1 eV per atom above the lowest, with another gap and another ranking of the magnetic orders. In our tests, r²SCAN's volumes for metals with moments on uranium, plutonium or americium ran from 6% too small to 15% too large.", "The ground state's moments on neptunium are the spins alone, without the orbital moments that spin–orbit coupling brings. The real moments on neptunium, and their order, may be quite different, and in many such metals they vanish.", "DFT can miss strong correlation in the 5f bands of neptunium, so the real states at the Fermi level may be quite different.", "r²SCAN can give a metal moments that are too large, or that the real one lacks, and can choose the wrong order."], "values": {"filled_shells": {"Lu 5d": {"electrons_per_atom": 1.7, "centre_eV": -3.6, "lower_mark_eV": -8.2, "upper_mark_eV": -0.5}, "Lu 4f": {"electrons_per_atom": 14.0, "centre_eV": -5.35, "lower_mark_eV": -5.6, "upper_mark_eV": -5.2}, "Np 6d": {"electrons_per_atom": 1.9, "centre_eV": -3.7, "lower_mark_eV": -8.7, "upper_mark_eV": -0.4}, "Np 5f": {"electrons_per_atom": 4.1, "centre_eV": -1.0, "lower_mark_eV": -2.1, "upper_mark_eV": -0.7}, "P 3p": {"electrons_per_atom": 3.8, "centre_eV": -2.91, "lower_mark_eV": -3.8, "upper_mark_eV": -2.0}, "O 2p": {"electrons_per_atom": 4.8, "centre_eV": -6.16, "lower_mark_eV": -6.8, "upper_mark_eV": -4.9}}, "states_at_the_fermi_level_per_eV_per_atom": null, "mean_states_per_eV_per_atom_in_ranges_from_the_fermi_level": {"−1.5 to 0 eV": 0.83, "−0.3 to 0 eV": 0.54, "0 to 0.3 eV": 0.13, "0 to 1.5 eV": 0.87}, "shares_at_the_fermi_level_percent": {"Np 6d": 27, "Lu 5d": 26, "Np 5f": 22, "P 3p": 8, "O 2p": 4, "the rest": 13}, "states_at_the_fermi_level_per_eV_per_atom_of_its_element": null}, "structure": {"cell": {"a": 4.155, "b": 7.466, "c": 5.833}, "sites": [["Lu", "2a", 0, 0.1195, 0], ["Np", "2b", 0.5, 0.2934, 0.4423], ["P", "2b", 0.5, 0.3337, 0.9372], ["O", "2a", 0, 0.1573, 0.3694]], "relaxed_in": "r²SCAN", "starting_structure": "a calculated one from the Open Quantum Materials Database"}, "ground_state": {"method": "r²SCAN", "program": "our DFT code", "energy_above_hull_meV_per_atom": 318, "magnetic_order": "antiferromagnetic"}, "notes_on_the_results": {"notes": ["No value is given for the states at the Fermi level, since the states vary too steeply with energy there for an average to describe them.", "Within 1.5 eV of the Fermi level the density of states, per eV and atom and averaged over about 0.1 eV, is highest (3.03) at −1.00 eV. It stays above half of that from −1.18 to −0.83 eV. Unaveraged, it is under 0.002, as in a gap or a very light band, from about −1.51 to −1.26 eV."]}, "run_times": {"this_property": ["Our DFT code, r²SCAN single point with density of states (16 atoms, 150 k-points, 891-point k-mesh for the density of states, spin-polarised): 6.1 min on 16 vCPUs (Intel Xeon)."]}}